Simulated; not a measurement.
{"formula": "VW2Mo", "space_group": "P4/mmm", "property": "electric field gradients and quadrupole couplings", "method": {"name": "r²SCAN", "program": "dft", "known_error": "In our tests on 74 crystals, 83 quadrupole couplings of various elements lay typically 10% from the measured ones, and within 25% four times in five, though small ones can be far off."}, "notes": ["The gradients are for atoms at rest. Vzz is the tensor's principal value of largest size. A coupling is the size of eQVzz/h, for the isotope's tabulated quadrupole moment Q (Stone, IAEA, INDC(NDS)-0833, 2021).", "Spin–orbit coupling is left out, which can move the gradients at and beside W. In our tests it moved some heavy elements' by next to nothing, and Bi's in Bi₂Se₃ by over half.", "We haven't compared a gradient at W with measurement, so the known error doesn't cover it."], "caution": "Some of these results are doubtful; see the notes after them.", "structure": {"cell": {"a": 4.402, "c": 3.122}, "sites": [["V", "1a", 0, 0, 0], ["W", "2e", 0, 0.5, 0.5], ["Mo", "1c", 0.5, 0.5, 0]], "relaxed_in": "r²SCAN", "starting_structure": "a calculated one from the Alexandria database"}, "values": {"sites": {"V": {"Vzz_1e21_V_per_m2": -0.23, "asymmetry": 0.0, "Vzz_axis": "along c", "isotope": "51V", "quadrupole_coupling_size_MHz": 0.285, "highest_NQR_line_MHz": 0.061}, "W": {"Vzz_1e21_V_per_m2": -2.0, "asymmetry": 0.66}, "Mo": {"Vzz_1e21_V_per_m2": 0.89, "asymmetry": 0.0, "isotope": "95Mo", "quadrupole_coupling_size_MHz": 0.473, "highest_NQR_line_MHz": 0.142}}}, "ground_state": {"method": "r²SCAN", "program": "dft", "energy_above_hull_meV_per_atom": 22, "magnetic_order": "none"}, "notes_on_the_results": {"notes": ["By Löwdin's projections, V's d orbitals hold 3.93 electrons, and dxy + dx²−y² − (dxz + dyz)/2 − dz² is +0.02, with z along the axis of Vzz. These counts move charge from anions to cations, so they compare only between sites with like neighbours, and to about 0.03 electron. A positive imbalance makes Vzz more positive, but uneven p orbitals, which aren't counted, often outweigh it.", "At W and Mo, a coarser mesh of k-points may change the gradient by up to a quarter, or by 0.04 × 10²¹ V/m² where it is small.", "The remaining notes are on the crystal's structure and ground state.", "Another structure of this formula, one from OQMD in space group F-43m, lies 20 meV per atom below the crystal."]}, "run_times": {"this_property": ["r²SCAN single point with electric field gradients (4 atoms, 16,200 k-points): 19 s on 16 vCPUs (Intel Xeon).", "r²SCAN single point with electric field gradients (4 atoms, 6,084 k-points): 25 s on 4 vCPUs (Intel Xeon).", "r²SCAN single point (4 atoms, 3,388 k-points): 24 s on 4 vCPUs (Intel Xeon).", "Together these used 8.3 vCPU-minutes."]}}